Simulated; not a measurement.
{"formula": "LaAcNi2Sb2", "space_group": "P-3m1", "property": "optical response and colour of a metal", "method": {"name": "r²SCAN", "program": "dft", "known_error": "In our tests on 21 metals, its reflectance near 633 nm missed the measured one by 4 percentage points in the median, but by 19 to 28 in copper, TiN and AuAl₂, and in an earlier test by 38 in VN."}, "notes": ["The spectrum is that of independent particles, without local fields or spin–orbit coupling. The free electrons' damping isn't calculated, but taken as 0.1 eV. The transitions between bands are smeared by 0.1 eV, and their lifetimes, which would smooth peaks and dips, are left out.", "A reflectance is a flat surface's at normal incidence, and the colour is that of its mirror reflection in daylight. They and ε are means over polarisations. The film is free-standing and has that mean ε, and the sunlight is AM1.5G. The sphere is far smaller than the wavelength, and a value for a range is a mean over photon energy. The dip is the lowest clear local minimum from 390 to 750 nm, and its place is only rough.", "r²SCAN misplaces the f levels of La, so the transitions from or to them are unreliable.", "The lowest plasmon is taken as the first energy at which ε₁ rises through zero with an ε₂ under 2, or under 5 if that zero is sharp. The strongest peak of energy loss can lie far higher. Over 8 eV ε₁ often grazes zero, so the plasmon can be many eV wide, and another zero could have counted. Its energy hasn't been tested against measurement."], "structure": {"cell": {"a": 4.431, "c": 8.731}, "sites": [["La", "1a", 0, 0, 0], ["Ac", "1b", 0, 0, 0.5], ["Ni", "2d", "1/3", "2/3", 0.2439], ["Sb", "2d", "1/3", "2/3", 0.7599]], "relaxed_in": "r²SCAN", "starting_structure": "a calculated one from the Alexandria database"}, "values": {"unscreened_plasma_energy_of_free_electrons_eV": 2.27, "least_unscreened_plasma_energy_over_polarisations_eV": 1.31, "polarisation_of_plasmon_and_onset": "across c", "lowest_plasmon_eV": 12.71, "interband_onset_eV": null, "reflectance_percent": {"450 nm": 34, "550 nm": 41, "633 nm": 45, "650 nm": 46}, "permittivity_at_633_nm": {"ε1": 2.3, "ε2": 14}, "dip_in_reflectance": {"wavelength_nm": 470, "reflectance_percent": 32}, "interband_ε2": {"0.5 eV": 4.7, "0.75 eV": 19, "1 eV": 24, "1.25 eV": 20, "1.5 eV": 16, "2 eV": 13, "3 eV": 10, "5 eV": 12}, "colour_CIELAB": {"L*": 70, "a*": 2, "b*": 8, "C*": 9}, "sunlight_absorbed_by_an_opaque_piece_percent": 56, "daylight_through_a_10_nm_film_percent": 38, "width_of_hyperbolic_range_eV": 0.11, "absorption_of_a_small_sphere_in_water_um2_per_um3": {"400 to 700 nm": 16, "700 to 1350 nm": 5.8}, "mean_interband_ε2_from_800_to_2500_nm": 18}, "ground_state": {"method": "r²SCAN", "program": "dft", "energy_above_hull_meV_per_atom": 78, "magnetic_order": "none"}, "notes_on_the_results": {"notes": ["The free electrons' plasma energy is 2.27 eV (2.6 across c and 1.3 along c). The plasmon is given for light polarised across c, where the crystal conducts best. That polarisation's ε₁ first rises through zero at 0.53 eV, but with an ε₂ of 11 that is too damped to count as a plasmon. The lowest zero that is sharp, or has little loss, is the plasmon at 12.71 eV.", "Up to 8 eV, the mean ε₂ of the transitions between bands has local peaks of 27 at 0.9 eV and 13 at 4.9 eV. For light polarised across c, the ε₂ of the transitions between bands is already over 1 at 0.3 eV, the lowest energy that is looked at, so no onset is given. A clear window, in which it stays under 1 just above the plasmon, is looked for only where the plasmon lies under 5 eV.", "At 633 nm, by axis, ε is 4.9 + 12i across c and −2.9 + 17i along c. Depending on the polarisation, it reflects 40% across c and 55% along c, a contrast of 15 points.", "Between 0.5 and 5 eV, a small sphere of it in water absorbs with its most prominent peak at 3.88 eV, where its cross-section for each volume is 34 μm² per μm³ and ε is 2.2 + 8.0i. The sphere's plasmon needs ε₁ near −3.5 and a small ε₂.", "From 0.33 eV to 0.44 eV the crystal is hyperbolic: ε₁ is negative for one polarisation and positive for another, and in both larger in size than ε₂. The loss matters least at 0.40 eV, where ε is −26 + 22i across c and 16 + 4.8i along c. Its lower end is set by the positive ε₁, and just beyond it ε is 7.8 + 8.8i along c. Its upper end is set by the negative ε₁, and just beyond it ε is −15 + 15i across c."]}, "run_times": {"this_property": ["r²SCAN single point with independent-particle optics (6 atoms, 450 k-points, 76 empty bands, k·p interpolation between the k-points): 19 min on 4 vCPUs (Intel Xeon)."]}}